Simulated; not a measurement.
{"series": "Wet etching by peracetic acid, as an oxidant, with 3 further water molecules: Si–H, with OH or SiH₃ on the centre", "what_changes": "the number of SiH₃ groups on the centre", "about": "These values are gathered from the members' own records, and the series may have further members that aren't given here. A pair of members is compared in the methods that have both. The methods disagree on it if two put it in opposite orders, each by more than any stated margin, and it's otherwise too close to tell if one is within that margin. Signs are counted likewise. A percentage is null where the mean size is within the margin. Agreement between methods doesn't show that they're right.", "quantities": [{"quantity": "the free-energy barrier at 25 °C, in kJ/mol, as the largest rise from the separate reactants, their complex or an intermediate", "methods_and_checks": ["Each cluster is a free molecule, whose name gives the bond that breaks after a dash, or as atoms 1 and 2 of its SMILES, and one step's rate isn't a film's etch rate. The functionals' values are def2-TZVPD single points by PySCF 2.15.1, in SMD water unless another continuum is named, on B3LYP-D4's structures, which a learned potential proposed, and with B3LYP-D4's vibrations. Any CCSD(T) is Psi4 1.11's DLPNO, with MP2's correction to the basis limit and ωB97M-V's solvation. The separate reactants are the cluster alone, and the etchant with its waters, each at 1 mol/L but for water, which is pure. Every method's barrier is along the path whose top is the lowest found by ωB97M-V, though it may start from a minimum beside that path, and every method's highest free energy is on that same path, which needn't be the lowest by the other methods. These calculations missed their check against measurements. ωB97M-V's barriers are 13 kJ/mol (17%) off on average for molecules in water, and order 49 of 53 clearly different pairs rightly, but its differences are about as far off as the measured ones are large. Against films' etch rates it's 27 kJ/mol (30%) off for Si, Ge and their compounds, and 44 (54%) too low for metals' oxides. It orders only 24 of 35 clear pairs of films rightly, and wrongly makes nitride faster than silica in dilute HF, and Ge slower than Si in H₂O₂.", "In our oxidations by peroxides, ωB97M-V is on average 14 kJ/mol (about 12% of the barrier) above CCSD(T) at 100 highest saddles whose O–O is over 1.7 Å, by up to 49, but on average level with it at 292 shorter ones. So a barrier with a long O–O is probably too high, and its choice between two mechanisms with unlike O–O lengths is unreliable.", "The products' complex is the lowest oxidised form that was found, which may lie further steps beyond the last saddle."], "members": [{"member": "Si(OH)₃–H", "note": "Oxidation in several steps.", "ωB97M-V": 103.0, "PBE0-D3(BJ)": 82.3, "r²SCAN-D4": 54.3, "LC-ωPBE-D3(BJ)": 121.2, "ωB97M-V in C-PCM": 111.2}, {"member": "Si(SiH₃)(OH)₂–H", "note": "Oxidation in several steps.", "ωB97M-V": 99.6, "PBE0-D3(BJ)": 78.8, "LC-ωPBE-D3(BJ)": 116.5, "ωB97M-V in C-PCM": 108.4}, {"member": "Si(SiH₃)₂(OH)–H", "note": "Oxidation in several steps.", "ωB97M-V": 97.9, "PBE0-D3(BJ)": 82.3, "LC-ωPBE-D3(BJ)": 113.4, "ωB97M-V in C-PCM": 106.1}, {"member": "Si(SiH₃)₃–H", "note": "Oxidation in one step. Its record lists a doubt.", "ωB97M-V": 143.7, "LC-ωPBE-D3(BJ)": 163.0, "ωB97M-V in C-PCM": 155.1}]}, {"quantity": "the path's highest free energy above the separate reactants at 25 °C, in kJ/mol", "methods_and_checks": ["Each cluster is a free molecule, whose name gives the bond that breaks after a dash, or as atoms 1 and 2 of its SMILES, and one step's rate isn't a film's etch rate. The functionals' values are def2-TZVPD single points by PySCF 2.15.1, in SMD water unless another continuum is named, on B3LYP-D4's structures, which a learned potential proposed, and with B3LYP-D4's vibrations. Any CCSD(T) is Psi4 1.11's DLPNO, with MP2's correction to the basis limit and ωB97M-V's solvation. The separate reactants are the cluster alone, and the etchant with its waters, each at 1 mol/L but for water, which is pure. Every method's barrier is along the path whose top is the lowest found by ωB97M-V, though it may start from a minimum beside that path, and every method's highest free energy is on that same path, which needn't be the lowest by the other methods. These calculations missed their check against measurements. ωB97M-V's barriers are 13 kJ/mol (17%) off on average for molecules in water, and order 49 of 53 clearly different pairs rightly, but its differences are about as far off as the measured ones are large. Against films' etch rates it's 27 kJ/mol (30%) off for Si, Ge and their compounds, and 44 (54%) too low for metals' oxides. It orders only 24 of 35 clear pairs of films rightly, and wrongly makes nitride faster than silica in dilute HF, and Ge slower than Si in H₂O₂.", "In our oxidations by peroxides, ωB97M-V is on average 14 kJ/mol (about 12% of the barrier) above CCSD(T) at 100 highest saddles whose O–O is over 1.7 Å, by up to 49, but on average level with it at 292 shorter ones. So a barrier with a long O–O is probably too high, and its choice between two mechanisms with unlike O–O lengths is unreliable.", "The products' complex is the lowest oxidised form that was found, which may lie further steps beyond the last saddle."], "members": [{"member": "Si(OH)₃–H", "ωB97M-V": 103.0, "PBE0-D3(BJ)": 82.3, "r²SCAN-D4": 54.3, "LC-ωPBE-D3(BJ)": 121.2, "ωB97M-V in C-PCM": 111.2}, {"member": "Si(SiH₃)(OH)₂–H", "ωB97M-V": 99.6, "PBE0-D3(BJ)": 78.8, "LC-ωPBE-D3(BJ)": 116.5, "ωB97M-V in C-PCM": 108.4}, {"member": "Si(SiH₃)₂(OH)–H", "ωB97M-V": 97.9, "PBE0-D3(BJ)": 82.3, "LC-ωPBE-D3(BJ)": 113.4, "ωB97M-V in C-PCM": 106.1}, {"member": "Si(SiH₃)₃–H", "ωB97M-V": 143.7, "LC-ωPBE-D3(BJ)": 163.0, "ωB97M-V in C-PCM": 155.1}]}, {"quantity": "the free energy of the whole reaction with the neutral reagent, between separate molecules with no explicit water at 25 °C, in kJ/mol", "methods_and_checks": ["Each cluster is a free molecule, whose name gives the bond that breaks after a dash, or as atoms 1 and 2 of its SMILES, and one step's rate isn't a film's etch rate. The functionals' values are def2-TZVPD single points by PySCF 2.15.1, in SMD water unless another continuum is named, on B3LYP-D4's structures, which a learned potential proposed, and with B3LYP-D4's vibrations. Any CCSD(T) is Psi4 1.11's DLPNO, with MP2's correction to the basis limit and ωB97M-V's solvation. The separate reactants are the cluster alone, and the etchant with its waters, each at 1 mol/L but for water, which is pure.", "Against eight measured equilibria, ωB97M-V's net reactions are 28 kJ/mol (109%) too favourable for the four in which HF replaces a borate's OH, and 6 (47%) off on average for the rest."], "members": [{"member": "Si(OH)₃–H", "ωB97M-V": -449.2, "PBE0-D3(BJ)": -441.1, "r²SCAN-D4": -438.6, "LC-ωPBE-D3(BJ)": -451.0, "CCSD(T)": -458.6, "ωB97M-V in C-PCM": -444.7}, {"member": "Si(SiH₃)(OH)₂–H", "ωB97M-V": -452.0, "PBE0-D3(BJ)": -443.6, "r²SCAN-D4": -441.3, "LC-ωPBE-D3(BJ)": -453.2, "CCSD(T)": -460.6, "ωB97M-V in C-PCM": -447.5}, {"member": "Si(SiH₃)₂(OH)–H", "ωB97M-V": -434.4, "PBE0-D3(BJ)": -424.0, "r²SCAN-D4": -419.8, "LC-ωPBE-D3(BJ)": -435.6, "CCSD(T)": -442.3, "ωB97M-V in C-PCM": -430.1}, {"member": "Si(SiH₃)₃–H", "ωB97M-V": -395.1, "PBE0-D3(BJ)": -386.7, "r²SCAN-D4": -381.6, "LC-ωPBE-D3(BJ)": -396.7, "CCSD(T)": -402.4, "ωB97M-V in C-PCM": -390.6}], "agreement": {"margin": 4.0, "all methods": {"on_each_member's_sign": {"agree": 4, "disagree": 0}, "on_each_pair's_order": {"agree": 5, "disagree": 0, "too_close_to_tell": 1}}, "PBE0-D3(BJ) against ωB97M-V": {"on_each_member's_sign": {"agree": 4, "disagree": 0}, "on_each_pair's_order": {"agree": 5, "disagree": 0, "too_close_to_tell": 1}, "mean_difference": 8.82, "mean_absolute_difference_as_percent_of_the_mean_size": 2.0, "mean_absolute_difference_in_changes_between_members_as_percent_of_their_mean_size": 3.7}, "r²SCAN-D4 against ωB97M-V": {"on_each_member's_sign": {"agree": 4, "disagree": 0}, "on_each_pair's_order": {"agree": 5, "disagree": 0, "too_close_to_tell": 1}, "mean_difference": 12.3, "mean_absolute_difference_as_percent_of_the_mean_size": 2.9, "mean_absolute_difference_in_changes_between_members_as_percent_of_their_mean_size": 8.0}, "LC-ωPBE-D3(BJ) against ωB97M-V": {"on_each_member's_sign": {"agree": 4, "disagree": 0}, "on_each_pair's_order": {"agree": 5, "disagree": 0, "too_close_to_tell": 1}, "mean_difference": -1.45, "mean_absolute_difference_as_percent_of_the_mean_size": 0.3, "mean_absolute_difference_in_changes_between_members_as_percent_of_their_mean_size": 1.2}, "CCSD(T) against ωB97M-V": {"on_each_member's_sign": {"agree": 4, "disagree": 0}, "on_each_pair's_order": {"agree": 5, "disagree": 0, "too_close_to_tell": 1}, "mean_difference": -8.3, "mean_absolute_difference_as_percent_of_the_mean_size": 1.9, "mean_absolute_difference_in_changes_between_members_as_percent_of_their_mean_size": 3.8}, "ωB97M-V in C-PCM against ωB97M-V": {"on_each_member's_sign": {"agree": 4, "disagree": 0}, "on_each_pair's_order": {"agree": 5, "disagree": 0, "too_close_to_tell": 1}, "mean_difference": 4.45, "mean_absolute_difference_as_percent_of_the_mean_size": 1.0, "mean_absolute_difference_in_changes_between_members_as_percent_of_their_mean_size": 0.3}}}]}